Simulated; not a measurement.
{"formula": "V2O5", "space_group": "Pnma", "property": "point defect", "of": {"defect": "S on O's site", "site": ["O", "4c", 0.2882, 0.25, 0.8826]}, "method": {"name": "DD-RSH-CAM supercell at one k-point, with the atoms held where r²SCAN+rVV10 left them after a search in PBEsol, and corrected for its size", "program": "VASP 6.6.1, with our DFT code for the band gap and the permittivities, and pydefect 0.10.1 for the correction", "known_error": "This sort of defect wasn't checked systematically, but donors' levels deeper than 0.1 eV were 0.4 eV from measured ones on average, and anion vacancies' 0.2 eV."}, "notes": ["VASP then ran DD-RSH-CAM on six of the defect's structures and on the perfect cell, with the atoms held. Those are the states that were stable in r²SCAN or might become so, and the hybrid hasn't tested any other charge. The valence-band top is the perfect cell's highest level, moved by r²SCAN's step from its k-point to the true top, and the gap of 4.9 eV is DD-RSH-CAM's by our DFT code. DD-RSH-CAM's share of exact exchange falls from 100% at short range to 21% at long range, which is the inverse of the crystal's electronic permittivity, and is half way between at 0.4 Å. Where a band edge is made of d levels whose shell isn't full, DD-RSH-CAM's gap can be far too wide: by 1 to 3 eV in the monoxides from MnO to NiO (Liu et al., 2020, J. Phys.: Condens. Matter 32, 015502). In our tests it is 0.7 eV too wide in TiO₂, whose shell is empty, and in LiCoO₂, whose cobalt has no moment, it is 6.5 eV where HSE06 gives 4.2.", "No charge more positive than +4 was calculated, though it may reach one, so a level may be missing. An electron that might trap itself beside it wasn't sought. Only the nearest neighbours are listed, so longer bonds may be left out.", "The remaining notes are on the crystal's structure and ground state.", "In our tests on thirteen oxides of pentavalent V, the gap in r²SCAN was from 13% narrower than the measured one to 30% wider, and more often wider."], "caution": "Some of these results are doubtful; see the notes after them.", "values": {"host_band_gap_eV": 4.93, "stable_charges": [4, 0], "further_charges_may_be_stable": true, "transition_levels": [{"charges": "+4/0", "above_valence_band_eV": 3.02, "below_conduction_band_eV": 1.9}]}, "structure": {"cell": {"a": 9.897, "b": 3.555, "c": 9.849}, "sites": [["V", "4c", 0.0703, 0.25, 0.1064], ["V", "4c", 0.374, 0.25, 0.0168], ["O", "4c", 0.0711, 0.25, 0.5372], ["O", "4c", 0.2441, 0.25, 0.1437], ["O", "4c", 0.2882, 0.25, 0.8826], ["O", "4c", 0.4359, 0.25, 0.544], ["O", "4c", 0.4955, 0.25, 0.2523]], "relaxed_in": "r²SCAN+rVV10", "starting_structure": "a calculated one from the Materials Project"}, "ground_state": {"method": "r²SCAN+rVV10", "program": "our DFT code", "energy_above_hull_meV_per_atom": 26, "magnetic_order": "none"}, "notes_on_the_results": {"notes": ["Charges from +4 to −2 were calculated, in a supercell of 84 atoms whose images lie 9.8 Å apart. There, at one mean-value k-point, away from Γ, VASP relaxed 23 defect structures with PBEsol, and then, with r²SCAN+rVV10, the best at each charge that the defect held. A relaxation stops, often at its first step in the second functional, once it is predicted to gain under 4 meV more in the first or 8 meV in the second, and that gain is counted. One that runs out of steps may have up to 50 meV left. The size correction (after Kumagai and Oba) uses a static permittivity of 7 to 21 by axis. Of three sites it is on the one that is lowest at a charge of 0, by 0.45 and 1.22 eV in PBEsol. Its other charges were started only there, and on another site its levels may differ. Of the five sites that O has, only three were calculated.", "As the Fermi level rises through the gap, the defect's charge goes from +4 to 0. (+4/0) lies 3.02 eV above the valence-band top and 1.90 eV below the conduction-band bottom. It takes more than one electron at once (negative U), and there the charge +3 lies 0.70 eV higher, +2 lies 0.89 eV higher and +1 lies 0.56 eV higher. No negative state was found to be stable in the gap.", "Counting from the valence-band top, the study from r²SCAN+rVV10's energies, in HSE06's gap of 3.6 eV, has (+4/0) at 2.25 eV. That puts (+4/0) 1.31 eV below HSE06's conduction-band bottom.", "At a charge of 0, it has 1 V at 2.02 Å, where O had 1 V at 1.57 Å, and lies 0.4 Å off the site. At a charge of +4, it has 2 O at 1.60 Å, where O had 1 V at 1.57 Å, and lies 0.9 Å off the site, and 4 O atoms have moved 0.7 to 0.9 Å towards the defect's site.", "At a charge of +4, DD-RSH-CAM leaves a force of 2.4 eV/Å, net of any in the perfect cell, on an atom, so that state might gain up to some tenths of an eV by relaxing.", "The remaining notes are on the crystal's structure and ground state.", "The crystal lies 26 meV per atom above another structure of this formula, one from our own calculations in space group P4/n."]}, "run_times": {"this_property": ["Our DFT code, r²SCAN DFPT permittivity and Born charges with their ground state (28 atoms, 40 k-points, further k-points of its own for the field's response): 21 s on 16 vCPUs (AMD EPYC).", "Our DFT code, RPA@r²SCAN dielectric matrix at one q-point with its ground state (28 atoms, 3 k-points, 1,446 empty bands, 150 eV screening cutoff): 57 s on 16 vCPUs (AMD EPYC).", "Our DFT code, DD-RSH-CAM single point (28 atoms, 32 k-points): 3.2 min on 16 vCPUs (AMD EPYC).", "Our DFT code, DD-RSH-CAM's screened stand-in single point with band energies (28 atoms, 32 k-points, bands at 2 k-points): 4.1 min on 16 vCPUs (AMD EPYC).", "Our DFT code, r²SCAN single point (28 atoms, 32 k-points): 16 s on 4 vCPUs (AMD EPYC).", "Our DFT code, r²SCAN single point (28 atoms, 108 k-points): 9 s on 16 vCPUs (AMD EPYC).", "Our DFT code, r²SCAN single point with band energies, 3 runs (28 atoms, 32 k-points): from 8 s (bands at 30 k-points) to 13 s (bands at 67 k-points) on 16 vCPUs (AMD EPYC), summing to 29 s.", "Our DFT code, r²SCAN single point with band energies (28 atoms, 72 k-points, bands at 4 k-points): 19 s on 4 vCPUs (AMD EPYC).", "Our DFT code, HSE06 single point with band energies (28 atoms, 32 k-points, bands at 2 k-points): 3.0 min on 16 vCPUs (AMD EPYC).", "Our DFT code, r²SCAN DFPT Γ-point phonons, permittivity and Born charges with their ground state (28 atoms, 40 k-points, further k-points of its own for the field's response): 83 s on 16 vCPUs (AMD EPYC).", "pydefect, finite-size charge corrections, 34 runs: 2 to 5 s each on 4 vCPUs, summing to 83 s.", "Its runs, timed or not, include those on the perfect crystal, and the semilocal search for the defect's structures."]}}